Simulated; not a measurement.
{"formula": "C10H18N2O3", "space_group": "P2_1", "property": "Bader charges", "method": {"name": "r²SCAN+rVV10, with Bader's analysis of the density", "program": "our DFT code", "known_error": "In our tests on over 100 crystals, our DFT code's and VASP's mean charges of an element differed by 0.01 e in the median, and by about 0.3 e at most, in perchlorates, where our DFT code's match a calculation with all the electrons."}, "notes": ["Sites are numbered by element in the order of the structure's list, and are given only where an element's atoms differ by 0.05 e or more.", "A Bader charge is not an oxidation state: in a salt it's usually smaller, and in an alloy it also counts how the atoms share the space.", "Our own script averages the atoms' charges, and gives any maximum of the density on a bond between two like atoms of a non-metal or metalloid to those atoms.", "The remaining notes are on the crystal's structure and ground state.", "In a crystal of molecules, the gap in r²SCAN+rVV10 was typically 35 to 45% narrower than by G₀W₀ in our tests."], "values": {"mean_charges_e": {"C": 0.4, "H": 0.06, "O": -1.15, "N": -0.83}, "charges_of_unlike_sites_e": {"C1": 0.38, "C2": -0.03, "C3": 0.46, "C4": 0.96, "C5": -0.02, "C6": 0.52, "C7": -0.02, "C8": -0.05, "C9": 0.34, "C10": 1.48, "H1": 0.05, "H2": 0.03, "H3": 0.04, "H4": 0.02, "H5": 0.02, "H6": 0.01, "H7": 0.02, "H8": 0.04, "H9": 0.02, "H10": 0.07, "H11": 0.44, "H12": 0.03, "H13": 0.05, "H14": 0.08, "H15": 0.07, "H16": 0.02, "H17": 0.03, "H18": 0.04, "O1": -1.1, "O2": -1.09, "O3": -1.26, "N1": -0.72, "N2": -0.93}, "mean_basin_volumes_Å3": {"C": 7.6, "H": 6.4, "O": 15.5, "N": 11.1}}, "structure": {"cell": {"a": 6.22, "b": 10.419, "c": 8.664, "beta": 107.39}, "sites": [["C", "2a", 0.0019, 0.001, 0.0075], ["C", "2a", 0.0141, 0.3962, 0.4865], ["C", "2a", 0.0349, 0, 0.1894], ["C", "2a", 0.168, 0.8937, 0.4297], ["C", "2a", 0.1698, 0.402, 0.0809], ["C", "2a", 0.2437, 0.0697, 0.2908], ["C", "2a", 0.3409, 0.7908, 0.4993], ["C", "2a", 0.4018, 0.1673, 0.8123], ["C", "2a", 0.4453, 0.0383, 0.2313], ["C", "2a", 0.4812, 0.1524, 0.9922], ["H", "2a", 0.0605, 0.9219, 0.6405], ["H", "2a", 0.0609, 0.5975, 0.0328], ["H", "2a", 0.1159, 0.5418, 0.7898], ["H", "2a", 0.1029, 0.3053, 0.049], ["H", "2a", 0.0911, 0.3013, 0.493], ["H", "2a", 0.1439, 0.4663, 0.5427], ["H", "2a", 0.2103, 0.4142, 0.2115], ["H", "2a", 0.2191, 0.1733, 0.2944], ["H", "2a", 0.2662, 0.6963, 0.4643], ["H", "2a", 0.2434, 0.2212, 0.7776], ["H", "2a", 0.2595, 0.8886, 0.9738], ["H", "2a", 0.325, 0.4103, 0.0476], ["H", "2a", 0.3948, 0.7978, 0.631], ["H", "2a", 0.3706, 0.0762, 0.7484], ["H", "2a", 0.4113, 0.5986, 0.7102], ["H", "2a", 0.4869, 0.8012, 0.4556], ["H", "2a", 0.4913, 0.9375, 0.2561], ["H", "2a", 0.5299, 0.2214, 0.7779], ["O", "2a", 0.076, 0.8743, 0.259], ["O", "2a", 0.2747, 0.0186, 0.4482], ["O", "2a", 0.3705, 0.7222, 0.9205], ["N", "2a", 0.209, 0.9827, 0.9621], ["N", "2a", 0.3854, 0.0585, 0.058]], "relaxed_in": "r²SCAN+rVV10", "starting_structure": "a measured one from the Crystallography Open Database"}, "ground_state": {"method": "r²SCAN+rVV10", "program": "our DFT code", "energy_above_hull_meV_per_atom": 174, "magnetic_order": "none"}, "notes_on_the_results": {"notes": ["The basins leave out 3% of the cell, where the density is under 0.001 electrons per bohr³.", "The remaining notes are on the crystal's structure and ground state.", "Its volume ends 6% smaller than in the measured structure from which it began. The calculation leaves out thermal and zero-point expansion."]}, "run_times": {"this_property": ["Our DFT code, r²SCAN+rVV10 single point with Bader charges (66 atoms, 72 k-points): 25 s on 16 vCPUs (AMD EPYC)."]}}